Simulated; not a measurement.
{"formula": "NbReSi", "space_group": "P-62m", "property": "electric field gradients and quadrupole couplings", "method": {"name": "r²SCAN", "program": "dft", "known_error": "In our tests on 74 crystals, 83 quadrupole couplings of various elements lay typically 10% from the measured ones, and within 25% four times in five, though small ones can be far off."}, "notes": ["The gradients are for atoms at rest. Vzz is the tensor's principal value of largest size. A coupling is the size of eQVzz/h, for the isotope's tabulated quadrupole moment Q (Stone, IAEA, INDC(NDS)-0833, 2021). A site's number counts its element's sites in the structure's order. The gradients are calculated with harder PAW data than usual, which can change the gradients at elements other than Re by about a tenth.", "Spin–orbit coupling is left out, which can move the gradients at and beside Re. In our tests it moved some heavy elements' by next to nothing, and Bi's in Bi₂Se₃ by over half.", "The remaining notes are on the crystal's structure and ground state.", "A real form can lie above another if it is made at high pressure or temperature. DFT can also misrank two forms, as r²SCAN puts rutile above anatase, and hcp Co above bcc."], "caution": "Some of these results are doubtful; see the notes after them.", "structure": {"cell": {"a": 6.826, "c": 3.312}, "sites": [["Nb", "3f", 0.4024, 0, 0], ["Re", "3g", 0.7426, 0, 0.5], ["Si", "1a", 0, 0, 0], ["Si", "2d", "1/3", "2/3", 0.5]], "relaxed_in": "r²SCAN", "starting_structure": "a calculated one from the Materials Project"}, "values": {"sites": {"Nb": {"Vzz_1e21_V_per_m2": 7.48, "asymmetry": 0.05, "isotope": "93Nb", "quadrupole_coupling_size_MHz": 57.8, "highest_NQR_line_MHz": 9.64}, "Re": {"Vzz_1e21_V_per_m2": 16.9, "asymmetry": 0.07, "Vzz_axis": "along c", "isotope": "187Re", "quadrupole_coupling_size_MHz": 793, "highest_NQR_line_MHz": 238}, "Si1": {"Vzz_1e21_V_per_m2": -0.63, "asymmetry": 0.0}, "Si2": {"Vzz_1e21_V_per_m2": 0.98, "asymmetry": 0.0}}}, "ground_state": {"method": "r²SCAN", "program": "dft", "energy_above_hull_meV_per_atom": 9, "magnetic_order": "none"}, "notes_on_the_results": {"notes": ["By Löwdin's projections, Re's d orbitals hold 6.18 electrons, and dxy + dx²−y² − (dxz + dyz)/2 − dz² is +0.07, with z along the axis of Vzz. These counts move charge from anions to cations, so they compare only between sites with like neighbours, and to about 0.03 electron. A positive imbalance makes Vzz more positive, but uneven p orbitals, which aren't counted, often outweigh it.", "At Nb, Si1 and Si2, a coarser mesh of k-points may change the gradient by up to a quarter, or by 0.04 × 10²¹ V/m² where it is small.", "The remaining notes are on the crystal's structure and ground state.", "The crystal lies 9 meV per atom above another structure of this formula, one from the Materials Project in space group Ima2."]}, "run_times": {"this_property": ["r²SCAN single point with electric field gradients (9 atoms, 3,600 k-points, 800 eV cutoff): 68 s on 16 vCPUs (AMD EPYC).", "r²SCAN single point with electric field gradients (9 atoms, 1,900 k-points, 800 eV cutoff): 81 s on 4 vCPUs (AMD EPYC).", "r²SCAN single point (9 atoms, 960 k-points): 25 s on 4 vCPUs (AMD EPYC).", "Together these used 25 vCPU-minutes."]}}